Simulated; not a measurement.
{"formula": "Ce4WO10", "space_group": "I4/m", "property": "orbital make-up of the electronic states", "method": {"name": "r²SCAN+U (U = 1 eV on Ce and 3 eV on W), with Löwdin's projections of the states", "program": "dft", "known_error": "We haven't tested it with a U on an f shell, and without a U another choice of orbitals often changes a share by 10 to 60% of itself, and typically moves a centre by 0.1 eV, or by 0.3 for an early metal's d and 0.7 for a metal's p."}, "notes": ["The DFT code projects the states on free atoms' orbitals, made orthogonal by Löwdin's method, and our own script averages over energy, so counts and shares are approximate.", "A shell's centre is the mean energy of the middle 80% of its filled states, over all its element's atoms, and its marks are the means around their 10% and 90% points. Its count includes its share of the bonds, so a formally empty shell has one too.", "What a shell has below the lowest energy that is counted, as in the 2s bands of N, O and F, is left out, so its count can be short.", "Energies are from the valence-band top, and states are counted down to −12 eV. A shell may have gaps between its marks, so its centre is a mean and needn't be a level. Weight in a distant band can pull a mark far out, and the centre too.", "The U lowers the filled states of the shell that it acts on and raises the empty ones, so these figures depend on its size.", "The shares of the highest filled and the lowest empty state are means over any states that are degenerate with them. Those within 0.3 eV can differ, since a flatter band nearby can outweigh that state.", "The rest of the states lies in shells that aren't named, such as most elements' outer s, or in no orbital, as between the atoms. Most metals' empty p shells aren't projected on, so their neighbours' counts and shares take in part of that weight.", "The d shell of Ce is wide enough to take in part of the neighbours' states, so its weight in the filled states can be too high.", "These states are calculated without spin–orbit coupling, which would split Ce 4f and W 5d.", "The remaining notes are on the crystal's structure and ground state.", "The gap in r²SCAN+U may be too narrow, but a U on Mo or W can also open a gap in a crystal that is really a metal.", "The magnetic orders were compared without spin–orbit coupling, which is strong on W, and can change which is lowest.", "r²SCAN+U can choose the wrong magnetic order, or give one to a crystal that really has none."], "caution": "The crystal's structure or ground state is in some doubt; see the notes after the results.", "structure": {"cell": {"a": 8.451, "c": 5.349}, "sites": [["Ce", "8h", 0.2028, 0.399, 0], ["W", "2a", 0, 0, 0], ["O", "4d", 0, 0.5, 0.25], ["O", "16i", 0.0977, 0.1895, 0.2375]], "relaxed_in": "r²SCAN+U (U = 1 eV on Ce and 3 eV on W)", "starting_structure": "a calculated one from the Alexandria database"}, "values": {"filled_shells": {"Ce 5d": {"electrons_per_atom": 1.3, "centre_eV": -3.86, "lower_mark_eV": -5.1, "upper_mark_eV": -2.0}, "Ce 4f": {"electrons_per_atom": 0.8, "centre_eV": -2.17, "lower_mark_eV": -3.8, "upper_mark_eV": -1.1}, "W 5d": {"electrons_per_atom": 3.5, "centre_eV": -3.03, "lower_mark_eV": -5.2, "upper_mark_eV": -0.1}, "O 2p": {"electrons_per_atom": 4.7, "centre_eV": -2.96, "lower_mark_eV": -4.8, "upper_mark_eV": -1.5}}, "shares_within_0.3_eV_of_the_valence_band_top_percent": {"W 5d": 56, "O 2p": 29, "Ce 4f": 9, "Ce 5d": 4, "the rest": 2}, "shares_within_0.3_eV_of_the_conduction_band_bottom_percent": {"Ce 4f": 98, "O 2p": 1, "Ce 5d": 1}, "shares_of_the_highest_filled_state_percent": {"W 5d": 52, "O 2p": 29, "Ce 4f": 13, "Ce 5d": 3, "the rest": 3}, "shares_of_the_lowest_empty_state_percent": {"Ce 4f": 98, "O 2p": 1, "the rest": 1}, "other_spins_edge_below_the_valence_band_top_eV": 1.14, "other_spins_edge_above_the_conduction_band_bottom_eV": 0.03, "top_and_bottom_have_opposite_spins": false}, "ground_state": {"method": "r²SCAN+U", "program": "dft", "energy_above_hull_meV_per_atom": 116, "magnetic_order": "ferromagnetic"}, "notes_on_the_results": {"notes": ["The remaining notes are on the crystal's structure and ground state.", "The electrons with a U may settle in several states, and this is the lowest that a search found in this cell."]}, "run_times": {"this_property": ["r²SCAN+U single point with density of states (15 atoms, 6×6×6 k-mesh, 12×12×12 k-mesh for the density of states, spin-polarised): 2.2 min on 16 vCPUs (Intel Xeon)."]}}